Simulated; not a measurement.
{"formula": "Ba2SrIrO6", "space_group": "Fm-3m", "property": "magnetic ground state among collinear orders", "method": {"name": "r²SCAN", "program": "dft", "known_error": "On insulators without a U in our tests, it told rightly whether a magnet has a net moment or is an antiferromagnet in 124 of 135, missed measured ordered moments by 0.4 μB on average, and gave an order to 9 of 22 that really have none."}, "notes": ["The moments are spins alone, and a site's is that within a sphere whose radius is about 0.4 of its atom's shortest bond. That holds only a third to three quarters of a 4d or 5d ion's spin.", "The values with spin–orbit coupling rest on a further run, with no atom moved and the spins started along c. All the others leave it out.", "A real form can lie above another if it is made at high pressure or temperature. DFT can also misrank two forms, as r²SCAN puts rutile above anatase, and hcp Co above bcc.", "The magnetic orders were compared without spin–orbit coupling, which is strong on Ir, and can change which is lowest."], "caution": "Some of these results are doubtful; see the notes after them.", "values": {"magnetic_order": "antiferromagnetic", "net_moment_μB_per_formula_unit": 0.0, "site_moments_μB": {"Ir": [1.17, -1.17], "O": [0.16, -0.16]}, "with_spin_orbit": {"sizes_of_spin_moments_μB": {"Ir": 1.1, "O": 0.15}}, "without_it_on_the_same_k_points": {"sizes_of_spin_moments_μB": {"Ir": 1.17, "O": 0.16}}, "list_of_orders": [{"order": "the ground state's order (spins opposed in 2/3 of the Ir–Ir pairs at 6.06 Å)", "energy_meV_per_magnetic_atom": -52}, {"order": "spins opposed in half of the Ir–Ir pairs at 6.06 Å", "energy_meV_per_magnetic_atom": -41}, {"order": "parallel spins", "energy_meV_per_magnetic_atom": 0}, {"order": "no moments", "energy_meV_per_magnetic_atom": 588}]}, "structure": {"cell": {"a": 8.567}, "sites": [["Ba", "8c", 0.25, 0.25, 0.25], ["Sr", "4a", 0, 0, 0], ["Ir", "4b", 0.5, 0.5, 0.5], ["O", "24e", 0.2758, 0, 0]], "relaxed_in": "r²SCAN", "starting_structure": "a measured one from the Crystallography Open Database"}, "ground_state": {"method": "r²SCAN", "program": "dft", "energy_above_hull_meV_per_atom": 10}, "notes_on_the_results": {"notes": ["By their coarse meshes of k-points, the list's energies can be several meV off.", "The crystal's relaxation began in space group R-3m with 10 atoms in the primitive cell, and ended within 0.03 Å of the higher symmetry of space group Fm-3m.", "The crystal lies 10 meV per atom above another structure of this formula, one from our own calculations in space group C2/m.", "The magnetic order is undecided, since the states that were compared may fill their orbitals differently. The values are for the one that ends lowest. Spins are opposed in 2/3 of the Ir–Ir pairs at 6.06 Å and in none at 8.57 Å. The spins form alternating (100) layers, 4.3 Å apart.", "This is the lowest state found from four collinear starts. The list's distances and energies, per Ir, are from rougher runs with fewer k-points, on the structure relaxed from parallel spins. With the two compared states relaxed and with the full k-points, this state lies 53 meV per Ir below parallel spins. In the list, the state at +588 is a metal.", "This order drops a symmetry axis through the Ir ions, whose partly filled d level can then take a filling of its orbitals that parallel spins may have missed. So its difference from parallel spins may not be a coupling of the spins, and the order is in doubt.", "Without a U, the gap in r²SCAN of a compound with moments on an open d shell can be several times too narrow."]}}